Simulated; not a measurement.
{"formula": "Sc2Mn4Cu3C3", "space_group": "C2/c", "property": "relaxed structure and formation energy", "method": {"name": "r²SCAN", "program": "dft", "known_error": "On magnetic metals in our tests, it missed measured formation enthalpies by 0.08 eV per atom and volumes by 2% on average. Its competing phases and elements may have used any of our builds. Put on one zero, their energies agreed within 0.13 meV per atom in nine of ten, but about one magnetic run in fifty ended in another state."}, "notes": ["A learned potential took the relaxation's first steps, and DFT finished it. No distortion of lower symmetry was looked for, except any that an order of spins or orbitals brings, so the crystal may be unstable against one.", "The hull is built from a list of measured and predicted phases of these elements, in the same method. Most of those were relaxed by a learned potential and then loosely by DFT, which in a few left the potential's cell as it was.", "In our tests the cohesive energies of 22 transition metals missed by 0.4 eV per atom on average, and a compound carries its elements' errors in proportion.", "The states at the Fermi level are averaged over about 0.1 eV.", "A label such as Mn1 counts that element's sites, in the structure's order.", "Our list of phases has no other structure of this formula, so none was compared.", "r²SCAN can give a metal moments that are too large, or that the real one lacks, and can choose the wrong order."], "values": {"formation_energy_eV_per_atom": -0.224, "energy_above_hull_meV_per_atom": 72, "cohesive_energy_eV_per_atom": 4.85, "band_gap_eV": 0.0, "states_at_fermi_level_per_eV_per_atom": 0.49, "unenhanced_sommerfeld_coefficient_mJ_per_K2_per_mol_of_atoms": 1.16, "density_g_per_cm3": 6.33, "volume_Å3_per_atom": 11.73, "magnetic_order": "antiferromagnetic", "kind_of_order_is_decided_in_this_method": true, "net_moment_μB_per_formula_unit": 0.0, "dimensions_of_bonding": 3, "is_polar": false, "nearest_neighbours_Å": {"Mn–C": 1.93, "Sc–C": 2.26, "Cu–Cu": 2.55}, "neighbours": {"Sc": "3 C (1 at 2.26, 1 at 2.28 and 1 at 2.29 Å), 8 Mn at 2.92 to 3.04 Å, 6 Cu at 2.95 to 3.17 Å and 2 Sc at 3.32 and 3.36 Å", "Mn1 and Mn2": "3 C at 1.93 to 1.95 Å, 3 Cu at 2.59 to 2.62 Å, 5 Mn at 2.61 to 2.99 Å and 4 Sc at 2.92 to 3.04 Å", "Cu1 and Cu2": "4 Cu at 2.55 to 2.56 Å, 4 Mn at 2.59 to 2.62 Å and 4 Sc at 2.95 to 3.17 Å", "C1 and C2": "4 Mn at 1.93 to 1.95 Å and 2 Sc at 2.26 to 2.29 Å [CMn₄Sc₂ octahedron, angles 85 to 101°]"}, "lowest_mixture_of_other_formulas": [{"formula": "Sc3MnC4", "space_group": "Immm", "share_of_atoms": 0.444, "formation_energy_eV_per_atom": -0.554, "structure_is_by_analogy": true}, {"formula": "Mn2Cu", "space_group": "I4/mmm", "share_of_atoms": 0.369, "formation_energy_eV_per_atom": -0.118, "structure_is_from": "our own calculations"}, {"formula": "MnCu4", "space_group": "I4/m", "share_of_atoms": 0.159, "formation_energy_eV_per_atom": -0.036, "structure_is_by_analogy": true}, {"formula": "C", "share_of_atoms": 0.028}], "energy_above_that_mixture_meV_per_atom": 72}, "structure": {"cell": {"a": 8.824, "b": 5.107, "c": 12.861, "beta": 103.69}, "sites": [["Sc", "8f", 0.0406, 0.0804, 0.883], ["Mn", "8f", 0.1096, 0.406, 0.0778], ["Mn", "8f", 0.228, 0.4208, 0.4216], ["Cu", "4e", 0, 0.4281, 0.25], ["Cu", "8f", 0.2435, 0.1561, 0.2525], ["C", "4c", 0.25, 0.25, 0], ["C", "8f", 0.0878, 0.2641, 0.5004]], "relaxed_in": "r²SCAN", "before_relaxation": {"source": "a calculated one from the Open Quantum Materials Database", "space_group": "C2/c", "cell": {"a": 8.821, "b": 5.1, "c": 12.766, "beta": 103.87}, "sites": [["Sc", "8f", 0.0379, 0.079, 0.8813], ["Mn", "8f", 0.1079, 0.4015, 0.0734], ["Mn", "8f", 0.2322, 0.4227, 0.4264], ["Cu", "4e", 0, 0.4193, 0.25], ["Cu", "8f", 0.2484, 0.1613, 0.2516], ["C", "4c", 0.25, 0.25, 0], ["C", "8f", 0.0885, 0.2651, 0.5001]]}}, "notes_on_the_results": {"notes": ["Through its 3 C, Sc shares edges with 1 Sc and 2 Mn, and corners with 1 Sc (Sc–C–Sc 180°) and 8 Mn. Through its 3 C, each Mn shares edges with 1 Sc and 2 Mn, and corners with 4 Sc and 5 Mn (Mn–C–Mn 95 to 180°). That count leaves out Cu.", "The formation energy is relative to hcp Sc (ferromagnetic in r²SCAN, unlike the real metal; the moments lower that metal by about 40 meV per Sc atom), antiferromagnetic δ-Mn (lower in r²SCAN than its usual form), fcc Cu and graphite."]}, "run_times": {"relaxation_and_ground_state": ["The learned potential PET-OMat, first guess at the structure, which DFT may not use (24 atoms): 9 s on 4 vCPUs (AMD EPYC).", "r²SCAN single point (24 atoms, 36 k-points, spin-polarised): 27 s on 4 vCPUs (AMD EPYC).", "r²SCAN single point, 66 runs: from 11 s (24 atoms, 120 k-points, light settings) to 1.7 min (24 atoms, 120 k-points, spin-polarised, light settings) on 16 vCPUs, summing to 49 min.", "r²SCAN relaxation, 9 runs: from 29 s (24 atoms, 144 k-points, 6 steps) to 14 min (48 atoms, 90 k-points, spin-polarised, 6 steps) on 16 vCPUs, summing to 28 min.", "r²SCAN single point with band energies (24 atoms, 300 k-points, bands at 233 k-points, spin-polarised): 3.0 min on 16 vCPUs (AMD EPYC).", "Together these used 21 vCPU-hours."]}}